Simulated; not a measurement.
{"formula": "CaFe3O5", "space_group": "Cmcm", "property": "surface energy and band edges", "of": {"face": "(0 0 1)", "terminations": ["CaO, with O at 1.44 Å beneath it as cut", "O, with Fe at 0.32 Å beneath it as cut"]}, "method": {"name": "r²SCAN+U (U = 2.5 eV on Fe) on a slab, with HSE06 for the band edges that are marked so", "program": "dft", "known_error": "Magnets with a gap are untested, and on ten faces of other crystals ionisation energies were on average 0.8 eV too low in r²SCAN and 0.4 eV off in HSE06, and up to 1.7 and 1.1 too low. No slab in those tests had a U."}, "notes": ["The slab was started in the crystal's magnetic order, and no other was tried at the face.", "The moments are sizes, for each element's outermost atoms, however deep those lie. Each is within a sphere whose radius is about 0.4 of its atom's shortest bond, so a change in that bond at the face changes the value by that alone.", "The cut breaks 19.6 Ca–O (2.41 to 2.81 Å) and 6.5 Fe–O (1.91 Å) bonds per nm², for the two new faces together.", "The slab's two sides differ, so its energy and stress are their means, and any pair of numbers is in the order of the terminations.", "In the slab's middle, the orbitals that have a U started from the crystal's own filling. Near its faces they went on from a thinner slab's, which had started from that too. The free atoms were slightly shaken. The outer ions' other fillings weren't searched, and one may lie lower.", "The slab is bare and stoichiometric. A learned potential (PET-OMat) chose its cut and starting positions, from which r²SCAN+U relaxed it, with its middle held. A reconstruction may have been missed.", "The remaining notes are on the crystal's structure and ground state.", "In our tests on oxides, the gap in r²SCAN with a U missed measured ones by 0.5 eV on average, and was about as often too wide as too narrow.", "r²SCAN+U can choose the wrong magnetic order, or give one to a crystal that really has none."], "caution": "Some of these results are doubtful; see the notes after them.", "structure": {"cell": {"a": 3.032, "b": 10.109, "c": 12.585}, "sites": [["Ca", "4c", 0, 0.4784, 0.25], ["Fe", "4a", 0, 0, 0], ["Fe", "8f", 0, 0.2669, 0.6101], ["O", "4c", 0, 0.8074, 0.25], ["O", "8f", 0, 0.0969, 0.1357], ["O", "8f", 0, 0.3486, 0.0529]], "relaxed_in": "r²SCAN+U (U = 2.5 eV on Fe)", "starting_structure": "a measured one from the Crystallography Open Database", "slab": {"atoms": 72, "thickness_A": 25.2, "surface_cell": {"a": 5.28, "b": 6.06, "gamma": 73.4}}}, "values": {"mean_surface_energy_J_per_m2": 1.43, "ionisation_energy_eV": [3.39, 5.51], "electron_affinity_eV": [1.88, 4.01], "ionisation_energy_hse06_eV": [3.48, 5.63], "electron_affinity_hse06_eV": [1.56, 3.7], "mean_tensile_surface_stress_averaged_over_directions_N_per_m": -1.2, "outer_atoms_move_out_from_slab_middle_A": [{"Ca": -0.26, "O": -0.03}, {"O": -0.02}], "moment_within_spheres_of_topmost_atoms_μB": [{"Fe": 3.78}, {"Fe": 3.81}], "their_moment_within_spheres_in_the_crystal_μB": [{"Fe": 3.87}, {"Fe": 3.87}]}, "ground_state": {"method": "r²SCAN+U", "program": "dft", "energy_above_hull_meV_per_atom": 0, "magnetic_order": "antiferromagnetic"}, "notes_on_the_results": {"notes": ["In HSE06 the crystal and the slab may have their open shells in different states, so its band edges are less sure.", "Another cut of this face gives 1.45 J/m².", "The remaining notes are on the crystal's structure and ground state.", "The lowest calculated mixture of competing phases rests on the fitted energy of Fe, with which that metal's compounds are usually off by 0.1 eV for each of its atoms, and seldom by over 0.3. Alloys and other metal-rich compounds of Fe are left out in r²SCAN+U, and one of them might lower the mixture.", "In its magnetic order, a distortion shifts atoms by up to 0.01 Å, which is averaged out in the structure that is given."]}, "run_times": {"this_property": ["The learned potential PET-OMat, first guess at the structure, which DFT may not use (36 atoms): 8 s on 4 vCPUs (Intel Xeon).", "The learned potential PET-OMat, screening and relaxations of candidate slabs, 5 runs: from 11 s (at most 96 atoms) to 9.6 min (at most 200 atoms, 11 faces) on 16 vCPUs (AMD EPYC), summing to 19 min.", "r²SCAN+U relaxation in a fixed cell, 9 runs (spin-polarised): from 34 s (36 atoms, 12 k-points, cell with vacuum, 6 steps) to 8.5 min (180 atoms, 6 k-points, cell with vacuum, 6 steps) on 16 vCPUs, summing to 28 min.", "r²SCAN+U relaxation in a fixed cell, 3 runs (3 k-points, spin-polarised, cell with vacuum): from 26 min to 48 min (both of those: 180 atoms, 8 steps) on 32 vCPUs (Intel Xeon), summing to 1.9 h.", "r²SCAN+U single point, 16 runs (spin-polarised): from 10 s (36 atoms, 6 k-points, cell with vacuum) to 9.3 min (180 atoms, 3 k-points, cell with vacuum) on 16 vCPUs, summing to 46 min.", "r²SCAN+U single point with band energies, 4 runs (spin-polarised): from 16 s (36 atoms, 18 k-points, bands at 1 k-point) to 15 min (180 atoms, 6 k-points, bands at 17 k-points, cell with vacuum) on 16 vCPUs, summing to 33 min.", "r²SCAN+U single point with band energies (288 atoms, 3 k-points, bands at 11 k-points, spin-polarised, cell with vacuum): 32 min on 32 vCPUs (Intel Xeon).", "HSE06 single point with band energies, 2 runs (36 atoms, 18 k-points, bands at 2 k-points, spin-polarised): 43 s to 1.9 min each on 16 vCPUs.", "PBEsol+U single point, 2 runs (36 atoms, 10 k-points, spin-polarised): 25 to 44 s each on 4 vCPUs (Intel Xeon).", "PBEsol+U search for the lowest filling of the orbitals (36 atoms, 10 k-points, spin-polarised, light settings): 3.9 min on 4 vCPUs (Intel Xeon).", "HSE06 single point (108 atoms, 2 k-points, spin-polarised, cell with vacuum): 3.4 h on 32 vCPUs (Intel Xeon).", "HSE06 single point, 2 runs (36 atoms, 6 k-points, spin-polarised, cell with vacuum): 28 to 58 min each on 16 vCPUs (Intel Xeon).", "HSE06 single point, with its SCF unconverged (36 atoms, 6 k-points, spin-polarised, cell with vacuum): 7.0 min on 16 vCPUs (Intel Xeon).", "Together these used 246 vCPU-hours.", "These runs were for 5 cuts of its faces together."]}}